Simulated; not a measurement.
{"formula": "Ca(N3)2", "space_group": "Fddd", "property": "band gap under pressure", "method": {"name": "r²SCAN, from cells of slightly less and more volume with the shape and atoms relaxed, at 0 K", "program": "dft", "known_error": "In our tests of r²SCAN on nine mostly stiff crystals without moments, the gap's dE/d ln V was on average 1.0 eV from the measured one and its dE/dP 7 meV per GPa, though a soft crystal's error per GPa can be many times that."}, "notes": ["The remaining notes are on the crystal's structure and ground state.", "r²SCAN makes azides too stable beside N₂. So an azide can seem stable though the real one would release energy by giving off N₂.", "The gap in r²SCAN is typically 20 to 30% too narrow, by our tests."], "caution": "The crystal's structure or ground state is in some doubt; see the notes after the results.", "values": {"gap_slope_with_pressure_meV_per_GPa": 26.4, "gap_slope_with_log_volume_eV": -1.28, "least_direct_gap_slope_with_log_volume_eV": -1.28, "hydrostatic_bulk_modulus_GPa": 48.5}, "measured": ["Measured: bulk modulus 31 GPa."], "structure": {"origin_choice": 2, "cell": {"a": 5.909, "b": 11.049, "c": 11.28}, "sites": [["Ca", "8a", 0.125, 0.125, 0.125], ["N", "16g", 0.125, 0.125, 0.4994], ["N", "32h", 0.0261, 0.3065, 0.9986]], "relaxed_in": "r²SCAN", "starting_structure": "a calculated one from the Materials Project"}, "ground_state": {"method": "r²SCAN", "program": "dft", "energy_above_hull_meV_per_atom": 86, "band_gap_eV": 3.9, "magnetic_order": "none"}, "notes_on_the_results": {"notes": ["With 2% less and more volume (steps of 0.02 in ln V), and the shape and atoms relaxed, the pressure changes by +1.01 and −0.92 GPa, which is a bulk modulus of 48.5 GPa. Each 1% of volume changes a by 0.20%, b by 0.19% and c by 0.60%.", "The r²SCAN gap changes by +26 meV when squeezed and by −25 meV when stretched, so dE/d ln V is −1.28 eV and dE/dP is 26.4 meV per GPa.", "The gap stays direct, so the least direct gap has nearly the same slope.", "The remaining notes are on the crystal's structure and ground state.", "Learned potentials relaxed some other structures of this formula and put them higher, and DFT didn't calculate them, so one may still be lower."]}, "run_times": {"this_property": ["r²SCAN relaxation in a fixed cell, 6 runs (14 atoms, 240 k-points): from 6 s (1 step) to 13 s (5 steps) on 16 vCPUs (AMD EPYC), summing to 48 s.", "r²SCAN single point with band energies, 3 runs (14 atoms, 45 k-points, bands at 32 k-points): 7 to 8 s each on 4 vCPUs (AMD EPYC), summing to 22 s.", "Together these used 14 vCPU-minutes."]}}